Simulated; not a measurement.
{"formula": "TbTaO4", "space_group": "C2/c", "property": "point defect", "of": {"defect": "Mg on Tb's site"}, "method": {"name": "DD-RSH-CAM supercell at one k-point, with the atoms held where r²SCAN left them after a search in PBEsol, and corrected for its size", "program": "VASP 6.6.1, with our DFT code for the band gap and the permittivities, and pydefect 0.10.1 for the correction", "known_error": "Four deep acceptors' levels were 0.4 to 1.2 eV deeper than measured."}, "notes": ["Charges from +3 to −1 were calculated, in a supercell of 60 atoms whose images lie 9.9 Å apart. There, at one mean-value k-point, away from Γ, VASP relaxed 19 defect structures with PBEsol, and then, with r²SCAN, the best at each charge that the defect held. A relaxation stops, often at its first step in the second functional, once it is predicted to gain under 4 meV more in the first or 8 meV in the second, and that gain is counted. One that runs out of steps may have up to 50 meV left. The size correction (after Kumagai and Oba) uses a static permittivity of 13 to 30 by axis.", "A real Tb ion may take a hole itself, and turn tetravalent, so a state or level that has holes on other atoms may not be real.", "This Mg has no valence electron left to give once the defect's charge is −1, so at +3 the further holes are on the host's atoms. Only the nearest neighbours are listed, so longer bonds may be left out.", "The remaining notes are on the crystal's structure and ground state.", "Tb is calculated as trivalent, with its 4f electrons held in the core, so their moment and levels are left out. Its PAW file is pslibrary's, regenerated with an added f projector that was set by agreement with VASP.", "Tb's filled 4f level can really lie above the anions' bands, and narrow the gap greatly.", "The gap in r²SCAN is usually too narrow, unless a real 4f level lies inside it.", "The ground state's values with spin–orbit coupling are our DFT code's without it, plus the changes that VASP finds in r²SCAN, since our DFT code can't add it with our PAW files that hold 4f electrons in the core."], "caution": "Some of these results are doubtful; see the notes after them.", "values": {"host_band_gap_eV": 6.97, "stable_charges": [3, 2, -1], "transition_levels": [{"charges": "+3/+2", "above_valence_band_eV": 1.76, "below_conduction_band_eV": 5.21}, {"charges": "+2/-1", "above_valence_band_eV": 1.83, "below_conduction_band_eV": 5.14}]}, "structure": {"cell": {"a": 7.01, "b": 10.995, "c": 5.07, "beta": 130.61}, "sites": [["Tb", "4e", 0, 0.1313, 0.25], ["Ta", "4e", 0, 0.6017, 0.25], ["O", "8f", 0.1564, 0.2905, 0.6602], ["O", "8f", 0.2421, 0.4686, 0.21]], "relaxed_in": "r²SCAN", "starting_structure": "a calculated one from the Materials Project"}, "ground_state": {"method": "r²SCAN", "program": "our DFT code", "energy_above_hull_meV_per_atom": 0, "magnetic_order_without_4f_moments": "none"}, "notes_on_the_results": {"notes": ["VASP then ran DD-RSH-CAM on five of the defect's structures and on the perfect cell, with the atoms held. Those are the states that were stable in r²SCAN or might become so, and the hybrid hasn't tested any other charge. The valence-band top is the perfect cell's highest level, moved by r²SCAN's step from its k-point to the true top, and the gap of 7.0 eV is DD-RSH-CAM's by our DFT code. These values leave out spin–orbit coupling, which narrows the ground state's gap by 0.04 eV. The 4f electrons of Tb are held in the core, so any band edge, level or trapping that they would bring is left out. DD-RSH-CAM's share of exact exchange falls from 100% at short range to 23% at long range, which is the inverse of the crystal's electronic permittivity, and is half way between at 0.3 Å. Where a band edge is made of d levels whose shell isn't full, DD-RSH-CAM's gap can be far too wide: by 1 to 3 eV in the monoxides from MnO to NiO (Liu et al., 2020, J. Phys.: Condens. Matter 32, 015502). In our tests it is 0.7 eV too wide in TiO₂, whose shell is empty, and in LiCoO₂, whose cobalt has no moment, it is 6.5 eV where HSE06 gives 4.2.", "As the Fermi level rises through the gap, the defect's charge goes from +3 to +2, then −1. (+3/+2) lies 1.76 eV above the valence-band top and 5.21 eV below the conduction-band bottom. (+2/−1) lies 1.83 eV above the valence-band top and 5.14 eV below the conduction-band bottom. It takes more than one electron at once (negative U), and there the charge +1 lies 0.59 eV higher and 0 lies 0.28 eV higher.", "Counting from the valence-band top, the study from r²SCAN's energies, in HSE06's gap of 5.7 eV, has (+3/0) at 0.87 eV; (0/−1) at 0.89 eV. That puts (+3/0) 4.84 eV and (0/−1) 4.81 eV below HSE06's conduction-band bottom. That study's energy at a charge of 0 isn't plain r²SCAN's, whose self-interaction tends to spread a carrier. The trapped hole's energy is taken from its orbital, as calculated in the same structure without that carrier.", "At a charge of −1, it has 6 O at 2.11 to 2.47 Å, where Tb had 8 O at 2.31 to 2.46 Å (of which 2 O are now 2.83 Å away), and lies 0.3 Å off the site. At a charge of +2, with one unpaired electron and 91% of the atoms' spin on two O, it has 6 O at 2.01 to 2.31 Å, where Tb had 8 O at 2.31 to 2.46 Å (of which 2 O are now 2.94 to 2.98 Å away), and lies 0.6 Å off the site, and one O atom has moved 1.7 Å off its site, and two O have formed a bond of 1.36 Å. At a charge of +3, it has 6 O at 2.01 to 2.23 Å, where Tb had 8 O at 2.31 to 2.46 Å (of which 2 O are now 2.76 to 3.00 Å away), and lies 0.7 Å off the site, and one O atom has moved 1.9 Å off its site, and two O have formed a bond of 1.45 Å.", "At a charge of +2, DD-RSH-CAM leaves a force of 3.0 eV/Å, net of any in the perfect cell, on an atom, so that state might gain up to some tenths of an eV by relaxing. With self-interaction taken out, the study in r²SCAN traps a hole 0.89 eV from the valence-band top, at a charge of 0. Methods can differ by half an eV or more on such a carrier, even on one structure.", "Another form of this crystal is 4 meV per atom lower, so this one may be unstable to a distortion that this supercell can't hold."]}, "run_times": {"this_property": ["Our DFT code, r²SCAN DFPT permittivity and Born charges with their ground state (12 atoms, 75 k-points, 144-point k-mesh for the field's response in a reduced basis, 672-point k-mesh for the sum of the electric susceptibility): 5.8 min on 4 vCPUs (Intel Xeon Platinum 8488C).", "Our DFT code, RPA@r²SCAN dielectric matrix at one q-point with its ground state (12 atoms, 4 k-points, 1,331 empty bands, 150 eV screening cutoff): 16 s on 16 vCPUs (AMD EPYC).", "Our DFT code, DD-RSH-CAM single point (12 atoms, 45 k-points): 34 s on 16 vCPUs (Intel Xeon).", "Our DFT code, DD-RSH-CAM's screened stand-in single point with band energies (12 atoms, 45 k-points, bands at 5 k-points): 1.8 min on 16 vCPUs (Intel Xeon).", "Our DFT code, r²SCAN single point (12 atoms, 75 k-points): 6 s on 4 vCPUs (AMD EPYC).", "Our DFT code, HSE06 single point with band energies (12 atoms, 45 k-points, bands at 5 k-points): 50 s on 16 vCPUs (AMD EPYC).", "Our DFT code, r²SCAN single point with band energies (12 atoms, 128 k-points, bands at 4 k-points): 6 s on 4 vCPUs (AMD EPYC).", "Our DFT code, r²SCAN DFPT Γ-point phonons, permittivity and Born charges with their ground state (12 atoms, 75 k-points, 144-point k-mesh for the field's response in a reduced basis, 672-point k-mesh for the sum of the electric susceptibility): 3.7 min on 16 vCPUs (AMD EPYC).", "pydefect, finite-size charge corrections, 33 runs: 2 s each on 4 vCPUs, summing to 66 s.", "Its runs, timed or not, include those on the perfect crystal, and the semilocal search for the defect's structures."]}}